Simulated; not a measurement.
{"formula": "Sc3Ru3Ge2B", "space_group": "P-62m", "property": "electric field gradients and quadrupole couplings", "method": {"name": "r²SCAN", "program": "dft", "known_error": "In our tests on 74 crystals, 83 quadrupole couplings of various elements lay typically 10% from the measured ones, and within 25% four times in five, though small ones can be far off."}, "notes": ["The gradients are for atoms at rest. Vzz is the tensor's principal value of largest size. A coupling is the size of eQVzz/h, for the isotope's tabulated quadrupole moment Q (Stone, IAEA, INDC(NDS)-0833, 2021)."], "caution": "Some of these results are doubtful; see the notes after them.", "values": {"sites": {"Sc": {"Vzz_1e21_V_per_m2": -1.11, "asymmetry": 0.74, "isotope": "45Sc", "quadrupole_coupling_size_MHz": 5.92, "highest_NQR_line_MHz": 1.2}, "Ru": {"Vzz_1e21_V_per_m2": 4.89, "asymmetry": 0.75, "isotope": "101Ru", "quadrupole_coupling_size_MHz": 54.4, "highest_NQR_line_MHz": 15.0}, "Ge": {"Vzz_1e21_V_per_m2": 9.57, "asymmetry": 0.0, "isotope": "73Ge", "quadrupole_coupling_size_MHz": 45.3, "highest_NQR_line_MHz": 7.56}, "B": {"Vzz_1e21_V_per_m2": 0.0}}}, "structure": {"cell": {"a": 6.869, "c": 3.272}, "sites": [["Sc", "3f", 0.3756, 0, 0], ["Ru", "3g", 0.7645, 0, 0.5], ["Ge", "2d", "1/3", "2/3", 0.5], ["B", "1a", 0, 0, 0]], "relaxed_in": "r²SCAN", "starting_structure": "a guess, made by putting other elements into another crystal's structure, and relaxing or resizing it with learned potentials"}, "ground_state": {"method": "r²SCAN", "program": "dft", "energy_above_hull_meV_per_atom": 0, "magnetic_order": "none"}, "notes_on_the_results": {"notes": ["At B, Vzz is under 0.005 in size, and is counted as zero.", "At Sc, Ru and Ge, a coarser mesh of k-points may change the gradient by up to a quarter, or by 0.04 × 10²¹ V/m² where it is small."]}, "run_times": {"this_property": ["r²SCAN single point with electric field gradients (9 atoms, 3,600 k-points): 20 s on 16 vCPUs (AMD EPYC).", "r²SCAN single point with electric field gradients (9 atoms, 1,900 k-points): 51 s on 4 vCPUs (AMD EPYC).", "Together these used 8.7 vCPU-minutes."]}}